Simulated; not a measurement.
{"material": "amorphous LiNbO₃", "nominal_atomic_percent": {"Li": 20.0, "Nb": 20.0, "O": 60.0}, "how_its_cells_were_made": "The learned potential PET-MAD-S 1.6 cooled 6 melts of about 100 atoms (starting temperature 3400 to 4100 K) at 95 to 110 K/ps, with its pressure corrected to DFT's, to 45% of their starting temperature, and then to 300 K in a few ps. VASP, in r²SCAN+rVV10 without spin, then relaxed each glass's atoms and volume at 0 K. Springs kept the hot anions from pairing. So fast a quench leaves more disorder than a real glass has, and the composition may really crystallise or unmix.", "cell": "Number 5 of 6. One cell's values scatter about the glass's.", "atoms_in_the_cell": {"Li": 20, "Nb": 20, "O": 60}, "structure": {"method": "A learned potential's quench, last relaxed in r²SCAN+rVV10 by our DFT code.", "cubic_cell_side_angstrom": 10.809, "positions_angstrom": {"Li": [[2.07, 0.81, 8.24], [4.21, 7.43, 9.75], [7.46, 8.24, 9.42], [9.95, 1.56, 4.57], [3.42, 7.0, 4.92], [8.84, 8.24, 4.99], [10.41, 7.82, 10.5], [2.11, 6.47, 7.43], [3.59, 8.74, 7.53], [5.38, 9.66, 10.51], [5.18, 1.44, 9.01], [8.47, 3.02, 1.47], [8.53, 4.18, 10.02], [0.18, 1.06, 0.16], [2.92, 2.18, 10.33], [6.47, 6.3, 3.88], [0.44, 4.41, 7.81], [7.36, 3.53, 7.45], [1.51, 4.12, 5.11], [7.44, 9.62, 1.28]], "Nb": [[2.05, 7.4, 1.69], [9.27, 6.48, 7.56], [10.47, 9.76, 2.62], [5.63, 6.29, 7.1], [1.1, 9.22, 5.44], [9.35, 6.41, 2.13], [9.35, 4.58, 4.84], [10.36, 9.61, 8.15], [7.22, 0.1, 6.31], [6.96, 2.85, 4.08], [8.14, 0.81, 9.44], [1.93, 1.83, 2.59], [4.79, 8.83, 2.67], [5.13, 1.45, 1.84], [4.14, 0.47, 5.01], [0.71, 4.58, 0.61], [6.61, 6.34, 0.75], [2.29, 9.57, 10.44], [3.92, 4.8, 2.92], [3.74, 3.4, 7.08]], "O": [[3.04, 5.13, 4.48], [10.27, 8.63, 6.36], [10.5, 10.49, 4.35], [2.29, 4.45, 7.05], [1.91, 0.53, 10.19], [7.72, 5.61, 2.57], [8.88, 6.32, 5.63], [10.02, 0.16, 9.51], [7.97, 1.48, 5.32], [4.69, 1.52, 0.09], [2.65, 7.28, 10.81], [6.89, 5.06, 10.38], [3.78, 9.44, 9.36], [9.35, 8.02, 8.84], [4.66, 9.46, 4.38], [1.37, 2.79, 0.97], [0.98, 4.53, 9.69], [7.45, 9.48, 5.34], [5.4, 4.33, 7.36], [8.51, 2.23, 10.51], [0.91, 10.49, 7.22], [5.71, 1.33, 4.08], [3.59, 7.22, 2.94], [9.03, 10.4, 1.8], [8.79, 4.84, 8.2], [7.13, 7.14, 7.74], [6.97, 1.61, 8.14], [2.32, 8.07, 6.2], [7.15, 10.28, 10.2], [7.51, 4.06, 5.49], [0.77, 8.9, 1.1], [9.48, 8.01, 3.1], [1.12, 2.54, 3.98], [3.69, 2.33, 5.55], [5.22, 0.1, 6.56], [10.41, 5.36, 3.48], [5.53, 4.13, 3.85], [6.31, 7.87, 2.54], [3.51, 0.7, 2.99], [0.28, 6.54, 1.08], [1.25, 8.5, 3.67], [5.66, 10.4, 1.78], [2.42, 10.72, 5.28], [10.49, 3.79, 5.94], [0.96, 8.81, 9.28], [5.85, 7.76, 10.59], [5.1, 5.59, 1.65], [9.67, 4.49, 0.89], [3.47, 2.19, 8.43], [5.37, 6.7, 5.37], [2.25, 5.31, 1.79], [4.16, 6.95, 7.95], [8.8, 3.12, 3.51], [0.24, 6.27, 7.57], [8.55, 10.46, 7.63], [0.79, 0.5, 2.0], [6.68, 2.48, 2.05], [8.47, 7.22, 0.61], [3.27, 9.23, 1.39], [3.68, 2.99, 2.23]]}}, "density": {"method": "The volume that VASP's r²SCAN+rVV10 gave after the learned potential's quench.", "known_error": "It was 4% from the measured density (root mean square) in 45 oxide glasses and dense films.", "g_per_cm3": 3.89}, "thermal_conductivity": {"method": "Calculated by the harmonic theory of Allen and Feldman, in r²SCAN+rVV10 without spin, by our plane-wave PAW DFT code. That relaxed the cell's atoms again at its volume, to 0.003 eV/Å, and found its force constants by perturbation theory, at 500 eV and Γ. They were interpolated to 4×4×4 wavevectors, with the long-ranged forces of the Born charges. A mode's diffusivity sums its couplings to the others by the heat flux, and we gave that sum's delta function a Gaussian's standard deviation of 1.1 meV, which is four spacings of the lower half of the modes. The modes have Bose–Einstein statistics, and the structure is frozen at every temperature. Anharmonicity, the long free paths of sound waves, any electrons' heat and a film's interfaces are left out.", "known_error": "It usually reads low, and it failed its check on films. For about 55 bulk oxide glasses at room temperature, it gave a median 0.8 of the measured value, and 0.65 to 1.1 for eight in ten. About a quarter of those were measured as diffusivities, which we multiplied by our own heat capacities. For 19 oxide and nitride films the median was 0.8 too, but that range was 0.5 to 1.6, and it predicted the changes between one laboratory's films no better than assuming none. In–Zn and In–Ga–Zn oxides read 0.45 to 0.75, and no oxide of Hf or Zr could be checked. Other temperatures are nearly unchecked, and the cold values can be much lower still, as Si₃N₄'s was at 100 K.", "at_300_k_w_per_m_k": 0.858, "along_x_y_and_z_at_300_k_w_per_m_k": [0.928, 0.847, 0.801], "by_temperature_w_per_m_k": {"100 K": 0.431, "150 K": 0.6, "200 K": 0.717, "250 K": 0.799, "300 K": 0.858, "400 K": 0.934, "500 K": 0.977, "600 K": 1.0}}, "dielectric_response": {"method": "Perturbation theory in r²SCAN+rVV10 by our DFT code, on a shifted 2×2×2 mesh, with the ions' part from the harmonic modes at Γ. One soft mode can dominate that part in a cell.", "known_error": "These weren't themselves checked against measurements. In 356 oxide cells both constants were a median 2% above those of a method in VASP, whose static constant erred by about 25% against measured oxides. That one was 1.6 to 1.8 times too high for five of nine films with much La or Zr, and only 0.4 to 0.6 of the four highest measured constants, those of Nb₂O₅, SrTa₂O₆, LaLuO₃ and a bismuth borate.", "electronic_dielectric_constant": 3.78, "static_dielectric_constant": 16.7, "mean_born_charges_e": {"Li": 1.21, "Nb": 5.23, "O": -2.15}}, "run_times": ["r²SCAN+rVV10 relaxation, perturbation theory with a field and Allen–Feldman sums in our DFT code (100 atoms): 461 s on 16 vCPUs (AMD EPYC)."]}